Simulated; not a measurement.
{"formula": "BaAgScS3", "space_group": "Pnma", "property": "point defect", "of": {"defect": "Ba on Sc's site"}, "method": {"name": "HSE06 supercell at one k-point, with the atoms held where r²SCAN left them after a search in PBEsol, and corrected for its size", "program": "VASP 6.6.1, with our DFT code for the band gap and the permittivities, and pydefect 0.10.1 for the correction"}, "notes": ["Charges from +1 to −1 were calculated, in a supercell of 72 atoms whose images lie 10.1 Å apart. There, at one mean-value k-point, away from Γ, VASP relaxed eight defect structures with PBEsol, and then, with r²SCAN, the best at each charge that the defect held. A relaxation stops, often at its first step in the second functional, once it is predicted to gain under 4 meV more in the first or 8 meV in the second, and that gain is counted. One that runs out of steps may have up to 50 meV left. The size correction (after Kumagai and Oba) uses a static permittivity of 13 to 20 by axis.", "The remaining notes are on the crystal's structure and ground state.", "r²SCAN puts Cu's and Ag's filled d levels too high, so such a compound's gap is typically 0.6 to 1.1 eV too narrow, and can close."], "caution": "Some of these results are doubtful; see the notes after them.", "structure": {"cell": {"a": 13.721, "b": 4.006, "c": 10.132}, "sites": [["Ag", "4c", 0.0047, 0.25, 0.0959], ["Ba", "4c", 0.2651, 0.25, 0.5464], ["Sc", "4c", 0.4837, 0.25, 0.838], ["S", "4c", 0.1073, 0.25, 0.8612], ["S", "4c", 0.136, 0.25, 0.2666], ["S", "4c", 0.4097, 0.25, 0.0684]], "relaxed_in": "r²SCAN", "starting_structure": "a calculated one from the Open Quantum Materials Database"}, "values": {"stable_charges": null, "transition_levels": null}, "ground_state": {"method": "r²SCAN", "program": "our DFT code", "energy_above_hull_meV_per_atom": 22, "magnetic_order": "none"}, "notes_on_the_results": {"notes": ["VASP then ran HSE06 on three of the defect's structures and on the perfect cell, with the atoms held. Those are the states that were stable in r²SCAN or might become so, and the hybrid hasn't tested any other charge. The valence-band top is the perfect cell's highest level, moved by r²SCAN's step from its k-point to the true top, and the gap of 1.9 eV is HSE06's by our DFT code.", "Its levels in HSE06 aren't settled, since not every run finished soundly.", "Counting from the valence-band top, the study from r²SCAN's energies, in the same gap, has (0/−1) not settled.", "These further numbers aren't settled. By HSE06's own states, at 0 and −1, (0/−1) lies 0.12 eV above the valence-band top. The energy of a hole in a wide orbital depends on the cell. At its one k-point, the perfect crystal's highest filled level lies 0.17 eV below the valence-band top, and the hole gains up to 0.08 eV by exchange with itself."], "on_the_method": {"known_error": "This sort of defect wasn't checked systematically, but donors' levels deeper than 0.1 eV were 0.3 eV from measured ones on average, and anion vacancies' 0.5 eV."}}, "run_times": {"this_property": ["Our DFT code, r²SCAN single point (24 atoms, 20 k-points): 15 s on 4 vCPUs (Intel Xeon).", "Our DFT code, HSE06 single point (24 atoms, 32 k-points): 2.3 min on 32 vCPUs (Intel Xeon).", "Our DFT code, r²SCAN single point with band energies (24 atoms, 63 k-points, bands at 4 k-points): 12 s on 16 vCPUs (Intel Xeon).", "Our DFT code, r²SCAN DFPT Γ-point phonons, permittivity and Born charges with their ground state (24 atoms, 48 k-points, further k-points of its own for the field's response): 4.8 min on 16 vCPUs (Intel Xeon).", "pydefect, finite-size charge corrections, 15 runs: 2 to 4 s each on 4 vCPUs (AMD EPYC), summing to 42 s.", "Its runs, timed or not, include those on the perfect crystal, and the semilocal search for the defect's structures."]}}